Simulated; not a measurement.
{"material": "amorphous Si₅₂Y₃₇Al₁₁ oxide", "nominal_atomic_percent": {"Al": 3.99, "O": 63.77, "Si": 18.84, "Y": 13.41}, "how_its_cells_were_made": "The learned potential PET-MAD-S 1.6 cooled 6 melts of about 101 atoms (starting temperature 3800 to 4400 K) at 84 to 97 K/ps, with its pressure corrected to DFT's, to 45% of their starting temperature, and then to 300 K in a few ps. VASP, in r²SCAN+rVV10 without spin, then relaxed each glass's atoms and volume at 0 K. Springs kept the hot anions from pairing. So fast a quench leaves more disorder than a real glass has, and the composition may really crystallise or unmix.", "cell": "Number 6 of 6. One cell's values scatter about the glass's.", "atoms_in_the_cell": {"Al": 4, "O": 65, "Si": 19, "Y": 14}, "structure": {"method": "A learned potential's quench, last relaxed in r²SCAN+rVV10 by our DFT code.", "cubic_cell_side_angstrom": 11.102, "positions_angstrom": {"Al": [[9.19, 8.63, 5.15], [3.06, 8.95, 6.67], [3.8, 3.18, 5.88], [8.38, 9.69, 9.86]], "O": [[0.36, 0.35, 4.14], [3.4, 5.4, 1.11], [8.39, 8.02, 10.35], [5.34, 2.72, 2.17], [10.21, 8.03, 1.65], [7.22, 3.56, 8.17], [9.66, 4.42, 7.58], [7.76, 8.6, 6.13], [0.1, 2.79, 2.96], [3.4, 4.83, 5.77], [2.67, 7.59, 10.1], [0.14, 8.63, 9.88], [4.9, 8.23, 0.32], [6.02, 8.06, 7.77], [2.26, 4.54, 10.0], [1.3, 3.24, 7.63], [2.37, 8.15, 1.52], [9.77, 7.08, 4.78], [5.08, 5.98, 3.04], [7.81, 6.14, 7.28], [9.63, 2.18, 9.69], [7.32, 10.04, 1.64], [6.61, 9.82, 9.73], [10.75, 1.5, 0.9], [3.3, 10.11, 11.08], [10.99, 2.66, 5.43], [8.5, 5.22, 9.76], [6.19, 1.12, 8.55], [9.38, 10.79, 10.88], [6.94, 1.66, 6.13], [3.09, 1.34, 2.68], [10.2, 4.0, 0.42], [5.79, 3.73, 10.83], [8.11, 4.1, 4.56], [3.11, 7.41, 5.94], [3.36, 9.88, 3.15], [4.48, 10.02, 6.57], [2.56, 6.35, 3.6], [10.57, 9.53, 5.84], [4.73, 2.37, 4.54], [1.78, 8.66, 7.92], [0.93, 5.8, 5.35], [4.87, 3.02, 7.27], [0.64, 0.51, 9.87], [4.22, 1.56, 0.03], [2.54, 1.95, 5.75], [1.56, 3.31, 0.94], [9.97, 5.08, 3.08], [6.21, 6.61, 5.32], [8.59, 9.59, 3.77], [6.81, 1.46, 0.46], [6.21, 11.01, 3.87], [1.06, 10.43, 1.66], [2.11, 10.09, 5.65], [8.87, 10.14, 8.26], [5.32, 5.81, 9.03], [7.91, 3.66, 2.01], [0.49, 6.32, 9.04], [9.14, 1.34, 3.72], [0.89, 8.96, 3.69], [0.53, 0.72, 6.99], [0.84, 5.88, 0.93], [3.24, 3.98, 3.18], [6.2, 8.4, 3.42], [7.58, 6.2, 2.97]], "Si": [[3.99, 2.58, 3.07], [0.69, 10.08, 4.94], [2.51, 6.08, 5.3], [2.0, 4.89, 0.45], [1.31, 7.72, 9.19], [6.29, 6.82, 3.71], [5.5, 2.39, 0.56], [8.22, 4.86, 8.19], [1.09, 2.11, 6.51], [10.33, 0.98, 10.48], [6.37, 2.3, 7.49], [3.3, 8.49, 0.2], [6.87, 7.32, 6.63], [8.38, 4.77, 3.08], [11.08, 3.06, 1.39], [2.01, 9.42, 2.49], [10.63, 1.77, 4.08], [7.04, 9.78, 3.21], [3.61, 5.49, 2.71]], "Y": [[5.58, 10.59, 0.28], [10.03, 5.02, 5.5], [4.32, 4.15, 9.21], [2.17, 0.84, 0.56], [11.03, 10.17, 8.11], [0.12, 4.09, 9.12], [8.09, 3.3, 10.94], [10.12, 6.9, 10.89], [7.14, 2.11, 3.98], [3.96, 0.06, 4.72], [6.27, 7.42, 9.89], [0.22, 6.77, 3.06], [9.84, 10.08, 1.91], [6.59, 10.32, 7.49]]}}, "density": {"method": "The volume that VASP's r²SCAN+rVV10 gave after the learned potential's quench.", "known_error": "It was 4% from the measured density (root mean square) in 45 oxide glasses and dense films.", "g_per_cm3": 3.55}, "thermal_conductivity": {"method": "Calculated by the harmonic theory of Allen and Feldman, in r²SCAN+rVV10 without spin, by our plane-wave PAW DFT code. That relaxed the cell's atoms again at its volume, to 0.003 eV/Å, and found its force constants by perturbation theory, at 500 eV and Γ. They were interpolated to 4×4×4 wavevectors, with the long-ranged forces of the Born charges. A mode's diffusivity sums its couplings to the others by the heat flux, and we gave that sum's delta function a Gaussian's standard deviation of 1.3 meV, which is four spacings of the lower half of the modes. The modes have Bose–Einstein statistics, and the structure is frozen at every temperature. Anharmonicity, the long free paths of sound waves, any electrons' heat and a film's interfaces are left out.", "known_error": "It usually reads low, and it failed its check on films. For about 55 bulk oxide glasses at room temperature, it gave a median 0.8 of the measured value, and 0.65 to 1.1 for eight in ten. About a quarter of those were measured as diffusivities, which we multiplied by our own heat capacities. For 19 oxide and nitride films the median was 0.8 too, but that range was 0.5 to 1.6, and it predicted the changes between one laboratory's films no better than assuming none. In–Zn and In–Ga–Zn oxides read 0.45 to 0.75, and no oxide of Hf or Zr could be checked. Other temperatures are nearly unchecked, and the cold values can be much lower still, as Si₃N₄'s was at 100 K.", "at_300_k_w_per_m_k": 0.78, "along_x_y_and_z_at_300_k_w_per_m_k": [0.778, 0.803, 0.758], "by_temperature_w_per_m_k": {"100 K": 0.421, "150 K": 0.566, "200 K": 0.662, "250 K": 0.73, "300 K": 0.78, "400 K": 0.846, "500 K": 0.887, "600 K": 0.913}}, "dielectric_response": {"method": "Perturbation theory in r²SCAN+rVV10 by our DFT code, on a shifted 2×2×2 mesh, with the ions' part from the harmonic modes at Γ. One soft mode can dominate that part in a cell.", "known_error": "These weren't themselves checked against measurements. In 356 oxide cells both constants were a median 2% above those of a method in VASP, whose static constant erred by about 25% against measured oxides. That one was 1.6 to 1.8 times too high for five of nine films with much La or Zr, and only 0.4 to 0.6 of the four highest measured constants, those of Nb₂O₅, SrTa₂O₆, LaLuO₃ and a bismuth borate.", "electronic_dielectric_constant": 2.9, "static_dielectric_constant": 9.24, "mean_born_charges_e": {"Al": 2.74, "O": -1.89, "Si": 3.2, "Y": 3.67}}, "run_times": ["r²SCAN+rVV10 relaxation, perturbation theory with a field and Allen–Feldman sums in our DFT code (102 atoms): 483 s on 16 vCPUs (AMD EPYC)."]}